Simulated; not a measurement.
{"formula": "RbPa(PO4)2", "space_group": "P-3", "property": "refractive index and optical absorption", "method": {"name": "r²SCAN by independent particles, moved to HSE06's gap, without excitons, local fields, phonons or spin–orbit coupling", "program": "dft", "known_error": "In our tests on 54 crystals with direct gaps over 1.2 eV, it missed the refractive index measured below the gap by 3% on average, while Abbe numbers were about a quarter too high, and absorption near the edge was often only half the measured."}, "notes": ["If p, d or f levels of Pa form a band edge, spin–orbit coupling mixes them, which can brighten a weak or forbidden transition, though not one that parity forbids. r²SCAN misplaces the f levels of Pa, so the transitions from or to them are unreliable.", "The onsets share the error of HSE06's gap. In our three tests on gaps that end in an empty f level, HSE06 without spin–orbit coupling lay 0 to 1.1 eV above the measured optical gap.", "The remaining notes are on the crystal's structure and ground state.", "Few compounds of Pa have been made, so a missing competing phase is likelier than usual.", "Where empty 5f levels set the gap, that in r²SCAN can be far narrower than a hybrid functional's, and we haven't tested it against measurement.", "With spin–orbit coupling a gap in r²SCAN is usually too narrow, so it needn't be nearer the real one than the gap without."], "caution": "Some of these results are doubtful; see the notes after them.", "values": {"refractive_index_at_long_wavelengths": 1.64, "electronic_permittivity": 2.69, "refractive_index_at_589_nm": 1.66, "refractive_index_at_589_nm_by_polarisation": {"across c": 1.65, "along c": 1.68}, "birefringence_at_long_wavelengths": 0.026, "birefringence_at_589_nm": 0.027, "abbe_number": 37, "onset_of_direct_absorption_at_1_per_μm_eV": 4.97, "onset_above_band_gap_eV": 0.48, "onset_of_direct_absorption_at_10_per_μm_eV": 5.06, "direct_absorption_at_589_nm_per_μm": 0, "efficiency_of_an_ideal_solar_cell_0.5_μm_thick_by_direct_absorption_percent": 0.0}, "structure": {"cell": {"a": 5.265, "c": 8.682}, "sites": [["Rb", "1a", 0, 0, 0], ["Pa", "1b", 0, 0, 0.5], ["P", "2d", "1/3", "2/3", 0.2785], ["O", "2d", "1/3", "2/3", 0.1085], ["O", "6g", 0.0988, 0.3671, 0.3502]], "relaxed_in": "r²SCAN", "starting_structure": "a calculated one from the Alexandria database"}, "ground_state": {"method": "r²SCAN", "program": "dft", "energy_above_hull_meV_per_atom": 0, "magnetic_order": "none"}, "notes_on_the_results": {"notes": ["Every transition is moved up by 1.57 eV, which makes the least direct gap 4.50 eV, as in HSE06. That is also its band gap.", "The transition across r²SCAN's least direct gap, at Γ, is forbidden or nearly so: its Kane energy 2|p|²/m is under 0.01 eV. No transition at that point up to 3.0 eV higher has a mean Kane energy of 1 eV.", "Direct absorption that is under 1 per μm, but can still matter in a thick piece, begins at the least direct gap of 4.50 eV.", "The polarisations' onsets lie close together: their spread, from where one reaches 1 per μm to where all do, is 0.01 eV.", "Up to 12 eV, the mean ε₂, smoothed by 0.1 eV, has 7 peaks, of which the lowest in energy and the most prominent are 1.6 at 5.3 eV, 2.6 at 6.1 eV, 1.7 at 6.9 eV and 1.7 at 8.9 eV.", "Spin–orbit coupling, which is left out, narrows the least direct gap by 0.17 eV, and may move the onsets by as much."]}, "run_times": {"this_property": ["HSE06 single point with band energies (12 atoms, 48 k-points, bands at 2 k-points): 32 s on 16 vCPUs (AMD EPYC).", "r²SCAN single point with independent-particle optics (12 atoms, 81 k-points, 95 bands, k·p interpolation between the k-points): 23 s on 4 vCPUs (AMD EPYC).", "r²SCAN single point with independent-particle optics (12 atoms, 81 k-points, 1 k-point for the optics, 33 empty bands): 11 s on 4 vCPUs (AMD EPYC).", "Together these used 11 vCPU-minutes."]}}